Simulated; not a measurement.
{"what": "Modifying a surface, as before an etch: added HBr, on bare GaN(10-10)", "coverage": "2 HBr molecules in the cell, which is 2.0 per nm², or 1/3 for each (1×1) cell of the unreconstructed face", "series": "The coverage changes, through 1, 2, 3, 4, 6 and 9 in the cell.", "method": "Plane-wave PAW DFT in our DFT code, with a smooth cutoff centred on 570 eV, a Γ-centred 2×2 mesh, a dipole correction, and Gaussian smearing of 0.02 eV, extrapolated to zero. Slabs and gases were relaxed in r²SCAN+rVV10. RPBE, rev-vdW-DF2 and HSE06 are single points on the r²SCAN+rVV10 structures and lattice, and of those only rev-vdW-DF2 has dispersion. The cell keeps the untreated lattice, so a modified layer can be strained. Energies have no zero-point, thermal or spin–orbit terms, and none is a barrier. Each slab's energy had a search for lower electronic states, spin-polarised ones included (a lighter one in HSE06). Each gas is the lowest of a few shapes, in each functional's own lowest spin, which needn't be the measured ground state.", "starting_surface": "Ga₄₈N₄₈, over 98.6 Å². The slab was cut from the bulk crystal, with 4 bilayers and a bare, relaxed back. The lowest 2 are held.", "search": "Basin hopping with short anneals, on the learned potentials PET-MAD-XS and PET-MAD-S (1.6), which have no spin, tried 6,140 structures, with the added atoms on the surface, in its bonds and beneath it. The lowest structures on like materials and with other added elements were also tried here, first on a learned potential. The surface's own atoms could move, but none was added or lost. A structure didn't count if a molecule had come off (but for a hydride that hydrogen bonds hold), if two like added atoms had bonded, if one lay among the held atoms, or if it stood over 6 Å above the starting top. DFT calculated 13 of them and relaxed 3, with PET-MAD-S choosing the optimiser's steps. The lowest in this cell needn't be the real surface's form, nor one that it can reach.", "known_errors": "This surface's values haven't been checked against measurements. On elemental metals, r²SCAN+rVV10 overbound 14 measured adatoms by a mean 12% of their bonds (0.41 eV), and RPBE erred by 5%. Against nine measured enthalpies of reactions among main-group gases, the bare electronic energies were off by a mean 2% (0.16 eV) in r²SCAN+rVV10, 8% in RPBE, 5% in rev-vdW-DF2 and 2% in HSE06. Against four of tungsten's fluorides, which also lack spin–orbit coupling, r²SCAN+rVV10 overbound by a mean 7% (0.9 eV). Removal energies haven't been checked against measurements, and aren't etch rates. They can jump by several eV between coverages, with how well the hole heals. Of about 1,600 whose remaining atoms another calculation also reached, a fifth were over 10% lower with the rest in its lowest known form. RPBE's removal energies can be far below the others'. In one test each on Si, TiN and HfO₂, relaxing the slabs in RPBE at its own volume raised them by 1, 5 and 19% (up to 0.65 eV), which closed under a fifth of that difference. A second search, twice as hard and from another seed, ended over 0.05 eV a cell above or below the first in 3 of 78 plain overlayers, and in 33 of 76 rebuilt layers. Those 33 differed by a median 3% of the mean reaction energy (0.04 eV), and four by over 10%. On the same structures and one k-point, VASP differed from our DFT code by a mean 0.7% in both 173 reaction energies (0.01 eV) and 100 removal energies (0.03 eV).", "lowest_structure_in_r²SCAN+rVV10": "The added atoms lie on the surface, and break none of its back bonds. Still whole: 0 of the 2 HBr.", "reaction_energies_eV (negative is downhill)": [{"reaction": "HBr(g) → HBr(surface, split or whole)", "mean_from_the_starting_surface": {"r²SCAN+rVV10": -3.47, "RPBE": -2.75, "rev-vdW-DF2": -3.19, "HSE06": -3.24}, "methods_on_its_sign": "they agree", "mean_from_1_to_2_in_the_cell": {"r²SCAN+rVV10": -3.66, "RPBE": -2.91, "rev-vdW-DF2": -3.37, "HSE06": -3.41}}], "the_modified_layer": {"about": "All in r²SCAN+rVV10, as means over each group. For the surface's own atoms, two numbers are the values before and after the modification. Bonds are judged by distance. A back bond joins two of the starting surface's atoms, other than H and terminal groups, and counts as broken once it's 25% longer or another atom has gone into it. ICOHP (more negative for a stronger covalent bond, and not a bond energy) and the bond order ICOBI come from our DFT code's own, still provisional projection, and compare only between bonds of the same elements. Bader's charges are left out where their basins are in doubt. Löwdin's depend on the projection, and show only trends.", "added_atoms": [{"atoms": "2 Br, bonded to 1 Ga", "height_over_those_Å": 2.24, "Bader_charge_e": -0.58, "Löwdin_charge_e": -0.23, "Br–Ga": {"length_Å": 2.327, "ICOHP_eV": -6.34, "ICOBI": 0.88}}, {"atoms": "2 H, bonded to 1 N", "height_over_those_Å": 0.97, "Bader_charge_e": 0.4, "Löwdin_charge_e": 0.32, "H–N": {"length_Å": 1.024, "ICOHP_eV": -8.6, "ICOBI": 0.83}}], "lowest_and_highest_added_atom_over_the_starting_top_Å": [0.92, 2.27], "mean_distance_to_the_nearest_like_added_atom_Å": {"Br": 5.14, "H": 5.17}, "the_surface's_atoms": [{"atoms": "2 Ga, bonded to 1 Br of the added atoms", "rise_Å": 0.28, "Bader_charge_e": [1.55, 1.63], "change_of_Löwdin_charge_e": -0.14, "back_bonds_an_atom": {"before": 3.0, "kept": 3.0}, "kept_back_bonds": {"to": "N", "length_Å": [1.867, 1.935], "ICOHP_eV": [-6.69, -5.54], "ICOBI": [0.85, 0.655]}}, {"atoms": "2 N, bonded to 1 H of the added atoms", "rise_Å": -0.05, "Bader_charge_e": [-1.59, -1.51], "change_of_Löwdin_charge_e": 0.04, "back_bonds_an_atom": {"before": 3.0, "kept": 3.0}, "kept_back_bonds": {"to": "Ga", "length_Å": [1.858, 1.934], "ICOHP_eV": [-7.05, -5.63], "ICOBI": [0.867, 0.647]}}], "broken_back_bonds_in_the_cell": 0}, "levels_eV": {"about": "The edges are the highest filled and lowest empty levels on the mesh, from the vacuum over the top face. The whole slab's are often states of its untreated back, so the upper half's take only levels with a third or more of their weight above about the starting slab's middle, and can jump by 1 eV or more as a level crosses that share. They are a thin slab's, which may be surface states, and aren't the bulk's ionisation energy or electron affinity.", "edges": {"r²SCAN+rVV10": {"before": {"whole_slab": [-5.87, -3.91], "upper_half": [-5.87, -3.91]}, "after": {"whole_slab": [-6.66, -4.56], "upper_half": [-6.68, -4.56]}}, "HSE06": {"before": {"whole_slab": [-6.27, -3.46], "upper_half": [-6.27, -3.46]}, "after": {"whole_slab": [-7.14, -4.18], "upper_half": [-7.17, -4.18]}}}, "rise_of_the_vacuum_level_over_the_held_atoms'_potential": {"r²SCAN+rVV10": 0.75, "RPBE": 0.77, "rev-vdW-DF2": 0.68, "HSE06": 0.84}}, "other_structures": {"others_that_r²SCAN+rVV10_relaxed_to_within_0.01_to_0.2_eV_a_cell": 0, "some_with_other_sites_or_bonds (which needn't be the next lowest)": [{"r²SCAN+rVV10_energy_above_this_one_eV_a_cell": 1.74, "added_atoms": "2 Br bonded to 1 Ga; 2 H bonded to 1 N. Broken bonds of the surface's own: 2. New ones: 2."}]}, "structure": {"about": "Relaxed in r²SCAN+rVV10, in Cartesian Å, and without its 48 deepest atoms.", "cell": [[10.845, 0.0, 0.0], [-4.937, 9.095, 0.0], [0.0, 0.0, 29.0]], "added": ["Br 6.04 5.52 13.40", "Br 8.53 0.94 13.39", "H 7.14 3.50 12.05", "H 4.67 8.05 12.05"], "others": ["Ga 8.21 1.52 11.16", "Ga 5.74 6.07 11.16", "N 4.50 1.72 11.13", "N -0.78 4.74 11.13", "N 1.69 0.19 11.12", "N 2.03 6.26 11.12", "N 7.29 3.21 11.08", "N 4.82 7.76 11.08", "Ga 5.36 0.14 10.89", "Ga 0.08 3.16 10.89", "Ga -2.39 7.70 10.89", "Ga 2.90 4.68 10.89", "Ga 0.33 6.05 10.35", "Ga 2.80 1.50 10.35", "Ga 5.55 3.01 10.27", "Ga -2.43 4.57 10.27", "Ga 3.08 7.56 10.27", "Ga 0.04 0.02 10.27", "N -0.60 7.76 10.26", "N 1.87 3.21 10.26", "N 4.67 4.75 10.23", "N 7.43 6.25 10.23", "N 9.90 1.70 10.23", "N 7.14 0.20 10.23", "N 3.09 0.96 8.41", "N 0.62 5.51 8.41", "N 5.89 2.49 8.40", "N 8.67 3.99 8.40", "N 6.20 8.54 8.40", "N 3.42 7.03 8.40", "Ga 7.12 6.83 8.37", "Ga 9.59 2.28 8.37", "Ga 4.35 5.33 8.37", "Ga 6.82 0.78 8.37", "Ga -0.92 8.35 8.36", "Ga 1.55 3.81 8.36", "Ga 4.18 2.27 7.51", "Ga -1.07 5.31 7.51", "Ga 1.72 6.82 7.51", "Ga 1.40 0.76 7.51", "Ga 6.98 3.80 7.49", "Ga 4.51 8.34 7.49", "N -2.01 7.02 7.48", "N 0.79 8.54 7.48", "N 0.46 2.47 7.48", "N 3.26 3.99 7.48", "N 6.05 5.51 7.47", "N 8.52 0.96 7.47"]}, "run_times": ["r²SCAN+rVV10 relaxation of the starting surface in our DFT code, with other functionals' single points (96 atoms): 776 s on 16 vCPUs (AMD EPYC).", "r²SCAN+rVV10 relaxations of a gas in our DFT code, with other functionals' single points (2 atoms): 320 s on 8 vCPUs (AMD EPYC).", "relaxations with the treatment undone, on the learned potential PET-MAD-S (1.6): 32 s on 16 vCPUs (AMD EPYC 9755).", "HSE06 single points in our DFT code, from r²SCAN+rVV10's states, 2 runs (96 to 100 atoms): 29 to 35 s each on one H100.", "basin hopping on the learned potentials PET-MAD-XS and PET-MAD-S (1.6), 2 runs (100 atoms): 1,020 to 1,400 s each on 16 vCPUs (AMD EPYC).", "r²SCAN+rVV10 relaxations of a coverage's candidates in our DFT code, with other functionals' single points (100 atoms): 975 s on 16 vCPUs (AMD EPYC).", "relaxations with a learned potential, and not DFT, 2 runs (100 atoms): 1 s each on one shared H100.", "a look for atoms to remove, on the learned potential PET-MAD-S (1.6): 3 s on 16 vCPUs (Intel Xeon)."]}